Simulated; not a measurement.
{"formula": "MoIr3", "space_group": "P6_3/mmc", "property": "vacancy", "of": {"defect": "Mo vacancy", "charge": 0}, "method": {"name": "r²SCAN supercell, relaxed in a fixed cell", "program": "dft", "known_error": "In 25 pure metals the vacancy's energy was 0.3 eV from the measured one on average and up to 1.1 eV off; no alloy or metallic compound was checked, and of magnetic compounds only two oxides, whose O vacancies were 0.3 and 0.9 eV too high."}, "notes": ["It is in a supercell of 48 atoms that repeats every 9.5 Å.", "In the compound the chemical potential of Mo is at most its element's, and wherever it is lower, the vacancy costs less by as much.", "The values leave out spin–orbit coupling."], "structure": {"cell": {"a": 5.502, "c": 4.387}, "sites": [["Mo", "2c", "1/3", "2/3", 0.25], ["Ir", "6h", 0.8336, 0.6672, 0.25]], "relaxed_in": "r²SCAN", "starting_structure": "a measured one from the Crystallography Open Database"}, "values": {"formation_energy_with_its_atom_put_in_its_element_eV": 2.46, "the_same_with_no_atom_moved_eV": 2.57, "element_as": "bcc Mo (space group Im-3m)", "change_of_net_moment_muB": 0.0}, "ground_state": {"method": "r²SCAN", "program": "dft", "energy_above_hull_meV_per_atom": 0, "magnetic_order": "none"}, "notes_on_the_results": {"notes": ["Relaxing moves the nearest atoms: 12 Ir by under 0.01 Å on average.", "A learned potential (PET-OMat) gave DFT its first guess, and found no other low minimum by pushing the atoms around this vacancy."]}, "run_times": {"this_property": ["The learned potential PET-OMat, relaxations of a supercell with a vacancy (47 atoms, 1 defect position): 23 s on 16 vCPUs (Intel Xeon).", "r²SCAN relaxation in a fixed cell, 2 runs (25 k-points, 4 steps): 3.4 min (48 atoms) and 3.5 min (47 atoms) on 16 vCPUs.", "r²SCAN single point, 3 runs (47 atoms): from 71 s to 2.0 min (both of those: 25 k-points, spin-polarised) on 16 vCPUs, summing to 4.9 min.", "r²SCAN single point, 3 runs: from 4 s (8 atoms, 150 k-points) to 61 s (47 atoms, 25 k-points) on 4 vCPUs (AMD EPYC), summing to 82 s.", "Together these used 3.3 vCPU-hours.", "Its runs, timed or not, include those on the perfect crystal, but not any shared ones behind its element's energy."]}}